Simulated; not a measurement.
{"formula": "KCdAs", "space_group": "P4/nmm", "property": "refractive index and optical absorption", "method": {"name": "r²SCAN+rVV10 by independent particles, moved to HSE06's gap, without excitons, local fields, phonons or spin–orbit coupling", "program": "dft", "known_error": "In our tests on 54 crystals with direct gaps over 1.2 eV, it missed the refractive index measured below the gap by 3% on average, while Abbe numbers were about a quarter too high, and absorption near the edge was often only half the measured."}, "caution": "Some of these results are doubtful; see the notes after them.", "structure": {"origin_choice": 2, "cell": {"a": 4.538, "c": 7.852}, "sites": [["K", "2c", 0.25, 0.25, 0.3506], ["Cd", "2a", 0.75, 0.25, 0], ["As", "2c", 0.25, 0.25, 0.7919]], "relaxed_in": "r²SCAN+rVV10", "starting_structure": "a calculated one from the Materials Project"}, "values": {"refractive_index_at_long_wavelengths": 3.0, "electronic_permittivity": 8.97, "refractive_index_at_589_nm": 3.4, "refractive_index_at_589_nm_by_polarisation": {"across c": 3.44, "along c": 3.33}, "birefringence_at_long_wavelengths": 0.227, "birefringence_at_589_nm": 0.104, "abbe_number": null, "onset_of_direct_absorption_at_1_per_μm_eV": 0.96, "onset_above_band_gap_eV": 0.07, "onset_of_direct_absorption_at_10_per_μm_eV": 2.24, "direct_absorption_at_589_nm_per_μm": 9.1, "efficiency_of_an_ideal_solar_cell_0.5_μm_thick_by_direct_absorption_percent": 26.9}, "ground_state": {"method": "r²SCAN+rVV10", "program": "dft", "energy_above_hull_meV_per_atom": 0, "magnetic_order": "none"}, "notes_on_the_results": {"notes": ["Every transition is moved up by 0.24 eV, which makes the least direct gap 0.90 eV, as in HSE06. That is also its band gap, to within 0.02 eV.", "The transition across r²SCAN+rVV10's least direct gap, at Γ, is allowed: its Kane energy 2|p|²/m is 4.64 eV, as a mean over polarisations (7.0 across c and 0.00 along c). That is summed over the 2 transitions within about 0.03 eV of the lowest.", "Some polarisation reaches 1 per μm at 0.93 eV, and at 1.51 eV all of them do, a spread of 0.58 eV. By axis, it is first reached at 0.93 eV across c and 1.51 eV along c.", "Up to 8 eV, the mean ε₂, smoothed, has peaks of 13 at 3.5 eV and 13 at 4.2 eV.", "Light of 589 nm lies above the direct gap, so the index there is the real part of a complex one, which we haven't tested and which can change fast with the wavelength. The mean index rises by 0.5059 from 656 to 486 nm, for an Abbe number of 4.7, which doesn't count, since the crystal absorbs at or near those wavelengths.", "Sunlight (AM1.5G) offers 52.1 mA/cm² above the band gap of 0.89 eV, of which a film 500 nm thick on a mirror, with no reflection at its front, absorbs 48.8. With only the radiative loss of a perfect absorber with that gap, a film's efficiency would be 26.9%.", "Spin–orbit coupling, which is left out, narrows the band gap by 0.08 eV, and may move the onsets by as much.", "The onsets share the error of HSE06's gap. In our tests on 27 semiconductors to which it gave under 1 eV, HSE06 missed the measured gap by 0.2 eV on average.", "The remaining notes are on the crystal's structure and ground state.", "At its size, the gap in r²SCAN+rVV10 is typically 20 to 40% too narrow, by our tests, and can be under half the real one."]}, "run_times": {"this_property": ["HSE06 single point with band energies (6 atoms, 108 k-points, bands at 1 k-point): 22 s on 16 vCPUs (AMD EPYC).", "r²SCAN+rVV10 single point with independent-particle optics, 2 runs (6 atoms, 192 k-points): 13 s (1 k-point for the optics, 10 empty bands) and 71 s (30 empty bands) on 4 vCPUs (AMD EPYC).", "Together these used 11 vCPU-minutes."]}}